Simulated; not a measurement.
{"formula": "Ag6V2O5(AsO4)2", "space_group": "C2/c", "property": "Bader charges", "method": {"name": "r²SCAN, with Bader's analysis of the density", "program": "our DFT code", "known_error": "In our tests on over 100 crystals, our DFT code's and VASP's mean charges of an element differed by 0.01 e in the median, and by about 0.3 e at most, in perchlorates, where our DFT code's match a calculation with all the electrons."}, "notes": ["Sites are numbered by element in the order of the structure's list, and are given only where an element's atoms differ by 0.05 e or more.", "A Bader charge is not an oxidation state: in a salt it's usually smaller, and in an alloy it also counts how the atoms share the space.", "Our own script averages the atoms' charges, and gives any maximum of the density on a bond between two like atoms of a non-metal or metalloid to those atoms.", "The remaining notes are on the crystal's structure and ground state.", "r²SCAN puts Cu's and Ag's filled d levels too high, so such a compound's gap is typically 0.8 to 1.5 eV too narrow, and can close."], "values": {"mean_charges_e": {"Ag": 0.72, "V": 2.27, "As": 2.79, "O": -1.11}, "charges_of_unlike_sites_e": {"O1": -1.1, "O2": -1.2, "O3": -1.21, "O4": -0.96, "O5": -1.17, "O6": -0.95, "O7": -1.18}, "mean_basin_volumes_Å3": {"Ag": 17.9, "V": 7.1, "As": 7.5, "O": 12.9}}, "structure": {"cell": {"a": 18.804, "b": 5.377, "c": 12.987, "beta": 112.18}, "sites": [["Ag", "8f", 0.0014, 0.0222, 0.3887], ["Ag", "8f", 0.2002, 0.019, 0.457], ["Ag", "8f", 0.2069, 0.0181, 0.2021], ["V", "8f", 0.0912, 0.465, 0.7704], ["As", "8f", 0.1203, 0.5003, 0.5386], ["O", "4e", 0, 0.3753, 0.25], ["O", "8f", 0.0676, 0.4118, 0.1136], ["O", "8f", 0.0881, 0.3419, 0.9159], ["O", "8f", 0.1028, 0.1706, 0.7386], ["O", "8f", 0.1154, 0.1886, 0.5193], ["O", "8f", 0.1741, 0.3873, 0.3245], ["O", "8f", 0.2119, 0.4017, 0.1084]], "relaxed_in": "r²SCAN", "starting_structure": "a calculated one from the Materials Project"}, "ground_state": {"method": "r²SCAN", "program": "our DFT code", "energy_above_hull_meV_per_atom": 4, "magnetic_order": "none"}, "run_times": {"this_property": ["Our DFT code, r²SCAN single point with Bader charges (46 atoms, 81 k-points): 43 s on 16 vCPUs (AMD EPYC)."]}}